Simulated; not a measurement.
{"formula": "BiNbO4", "space_group": "I4_1/a", "property": "elastic stiffness", "method": {"name": "r²SCAN, from the stresses under strains of about 1% with the atoms relaxed, at 0 K", "program": "dft", "known_error": "In our tests of r²SCAN on semiconductors and insulators without moments, the bulk modulus was typically 6% from the measured one (167 crystals), and the shear modulus 4%, mostly too high (57)."}, "notes": ["The constants are the independent ones, in Voigt's notation, with x along a and y in the plane of a and b.", "The values leave out spin–orbit coupling.", "The remaining notes are on the crystal's structure and ground state.", "With spin–orbit coupling a gap in r²SCAN is usually too narrow, so it needn't be nearer the real one than the gap without."], "caution": "The crystal's structure or ground state is in some doubt; see the notes after the results.", "structure": {"origin_choice": 2, "cell": {"a": 5.322, "c": 11.342}, "sites": [["Bi", "4a", 0, 0.25, 0.125], ["Nb", "4b", 0, 0.25, 0.625], ["O", "16f", 0.1703, 0.0058, 0.7129]], "relaxed_in": "r²SCAN", "starting_structure": "a calculated one from the Open Quantum Materials Database"}, "values": {"bulk_modulus_GPa": null, "shear_modulus_GPa": null, "young_modulus_GPa": null, "poisson_ratio": null, "elastically_stable": false, "elastic_constants_GPa": {"C11": 208, "C12": 132, "C13": 76.1, "C33": 170, "C44": 28.0, "C66": 3.9, "C16": -47.9}, "density_g_per_cm3": 7.56}, "measured": ["Measured on BiNbO4 (phase not stated): density 7.297 g/cm³ (from XRD lattice parameters)."], "ground_state": {"method": "r²SCAN", "program": "dft", "energy_above_hull_meV_per_atom": 25, "magnetic_order": "none"}, "notes_on_the_results": {"notes": ["The crystal is mechanically unstable, and has no moduli: a strain in the proportions ε₁ = 0.4, ε₂ = −0.4, ε₆ = 1 lowers its energy.", "The remaining notes are on the crystal's structure and ground state.", "The crystal lies 25 meV per atom above another structure of this formula, a measured one (COD 1532718) in space group Pnna.", "Without spin–orbit coupling, a wide gap in r²SCAN of an oxide of Bi is typically within about 10% of the measured edge of absorption."]}, "run_times": {"this_property": ["r²SCAN relaxation in a fixed cell for the elastic constants, 5 runs (12 atoms, 128 k-points): from 6 s (1 step) to 19 s (7 steps) on 16 vCPUs (AMD EPYC), summing to 64 s."]}}